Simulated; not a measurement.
{"formula": "C15H15BrN4", "space_group": "P2_1/m", "property": "spin–orbit splittings at the band edges", "method": {"name": "r²SCAN with spin–orbit coupling", "program": "dft", "known_error": "In our tests on 11 semiconductors with no atom heavier than tellurium, r²SCAN's split-off energies were typically 5% under the measured ones (in Carrier and Wei, arXiv:cond-mat/0403409), while its gaps are usually too narrow, and its spin splittings have had only one test against measurement (Sakano et al., arXiv:1205.3005)."}, "notes": ["The bands, and so the gap, were made self-consistent with spin–orbit coupling, with no atom moved.", "The crystal has an inversion, which with time reversal keeps every level twofold, so no band's spins are split.", "Coordinates of k are in the reciprocal axes of the conventional cell.", "The remaining notes are on the crystal's structure and ground state.", "In a crystal of molecules, the gap in r²SCAN+rVV10 was typically 35 to 45% narrower than by G₀W₀ in our tests."], "values": {"r²SCAN_gap_without_the_coupling_eV": 2.99, "r²SCAN_gap_with_the_coupling_eV": 2.9, "valence_top_at": "Γ", "conduction_bottom_at": "zone-boundary point k = (0.5, 0, −0.5)", "valence_spin_splitting_meV": 0, "valence_spin_splitting_coefficient_α_eV_Å": 0, "conduction_spin_splitting_meV": 0, "conduction_spin_splitting_coefficient_α_eV_Å": 0}, "structure": {"cell": {"a": 6.93, "b": 14.848, "c": 6.767, "beta": 98.85}, "sites": [["C", "2e", 0.1266, 0.25, 0.2612], ["C", "4f", 0.0477, 0.0555, 0.7288], ["C", "4f", 0.075, 0.0847, 0.2337], ["C", "4f", 0.1391, 0.5912, 0.3146], ["C", "4f", 0.1538, 0.7045, 0.9133], ["C", "4f", 0.27, 0.0565, 0.2621], ["C", "4f", 0.2971, 0.5349, 0.3059], ["C", "4f", 0.4405, 0.115, 0.2386], ["H", "2e", 0.2579, 0.25, 0.3705], ["H", "4f", 0.1615, 0.6622, 0.3482], ["H", "4f", 0.1761, 0.0981, 0.7325], ["H", "4f", 0.2601, 0.6574, 0.983], ["H", "4f", 0.4082, 0.1593, 0.1082], ["H", "4f", 0.4438, 0.5627, 0.3277], ["H", "4f", 0.4847, 0.1573, 0.3705], ["H", "4f", 0.4341, 0.5731, 0.7795], ["N", "4f", 0.0225, 0.1771, 0.1952], ["N", "4f", 0.0788, 0.5317, 0.7676], ["Br", "2e", 0.411, 0.25, 0.7301]], "relaxed_in": "r²SCAN+rVV10", "starting_structure": "a measured one from the Crystallography Open Database"}, "ground_state": {"method": "r²SCAN+rVV10", "program": "dft", "energy_above_hull_meV_per_atom": 211, "magnetic_order": "none"}, "notes_on_the_results": {"notes": ["Without the coupling, neither edge is a threefold level that lies clear of the other bands, so no split-off energy is given."]}, "run_times": {"this_property": ["r²SCAN single point, 2 runs (70 atoms): 14 s (16 k-points) and 45 s (60 k-points) on 16 vCPUs (Intel Xeon).", "r²SCAN single point with band energies, 3 runs (70 atoms, 16 k-points): from 14 s (bands at 10 k-points) to 34 s (bands at 47 k-points) on 16 vCPUs (Intel Xeon), summing to 64 s.", "r²SCAN+SOC single point with band energies (70 atoms, 16 k-points, with a search for the band edges over many further k-points): 35 s on 16 vCPUs (Intel Xeon).", "Together these used 42 vCPU-minutes."]}}